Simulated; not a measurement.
{"formula": "La2(SO4)3", "space_group": "C2/c", "property": "spin–orbit splittings at the band edges", "method": {"name": "r²SCAN with spin–orbit coupling", "program": "dft", "known_error": "In our tests on 11 semiconductors with no atom heavier than tellurium, r²SCAN's split-off energies were typically 5% under the measured ones (in Carrier and Wei, arXiv:cond-mat/0403409), while its gaps are usually too narrow, and its spin splittings have had only one test against measurement (Sakano et al., arXiv:1205.3005)."}, "notes": ["The bands, and so the gap, were made self-consistent with spin–orbit coupling, with no atom moved.", "The crystal has an inversion, which with time reversal keeps every level twofold, so no band's spins are split.", "Coordinates of k are in the reciprocal axes of the conventional cell.", "The remaining notes are on the crystal's structure and ground state.", "The gap in r²SCAN is typically 20 to 30% too narrow, by our tests."], "caution": "The crystal's structure or ground state is in some doubt; see the notes after the results.", "structure": {"cell": {"a": 21.869, "b": 6.804, "c": 7.08, "beta": 107.32}, "sites": [["La", "8f", 0.1316, 0.1497, 0.1309], ["S", "4e", 0, 0.1637, 0.25], ["S", "8f", 0.1837, 0.3131, 0.6792], ["O", "8f", 0.0218, 0.2818, 0.1092], ["O", "8f", 0.0554, 0.0353, 0.3526], ["O", "8f", 0.1482, 0.4978, 0.6266], ["O", "8f", 0.1532, 0.1897, 0.8024], ["O", "8f", 0.1776, 0.193, 0.4997], ["O", "8f", 0.2494, 0.1505, 0.2117]], "relaxed_in": "r²SCAN", "starting_structure": "a guess, made by putting other elements into another crystal's structure, and relaxing or resizing it with learned potentials"}, "values": {"r²SCAN_gap_without_the_coupling_eV": 5.14, "r²SCAN_gap_with_the_coupling_eV": 5.12, "valence_top_at": "near k = (0, 0.5, 0)", "conduction_bottom_at": "near k = (0.67, 0, 0)", "valence_spin_splitting_meV": 0, "valence_spin_splitting_coefficient_α_eV_Å": 0, "conduction_spin_splitting_meV": 0, "conduction_spin_splitting_coefficient_α_eV_Å": 0}, "ground_state": {"method": "r²SCAN", "program": "dft", "energy_above_hull_meV_per_atom": 0, "magnetic_order": "none"}, "notes_on_the_results": {"notes": ["Without the coupling, neither edge is a threefold level that lies clear of the other bands, so no split-off energy is given.", "The remaining notes are on the crystal's structure and ground state.", "Learned potentials relaxed some other structures of this formula and put them higher, and DFT didn't calculate them, so one may still be lower."]}, "run_times": {"this_property": ["r²SCAN+SOC single point with band energies (34 atoms, 20 k-points, with a search for the band edges over many further k-points): 44 s on 16 vCPUs (AMD EPYC)."]}}